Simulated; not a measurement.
{"formula": "HoOsB2", "space_group": "Pnma", "property": "electric field gradients and quadrupole couplings", "method": {"name": "r²SCAN", "program": "our DFT code", "known_error": "These runs use's own PAW data, which differ from the ground state's."}, "notes": ["The gradients are for atoms at rest. Vzz is the tensor's principal value of largest size. A coupling is the size of eQVzz/h, for the isotope's tabulated quadrupole moment Q (Stone, IAEA, INDC(NDS)-0833, 2021).", "Spin–orbit coupling is left out, which can move the gradients at and beside Os. In our tests it moved some heavy elements' by next to nothing, and Bi's in Bi₂Se₃ by over half.", "We haven't compared a gradient at Os with measurement, so the known error doesn't cover it.", "In our tests on five metals of lanthanides with 4f in the core, each relaxed in both codes, our DFT code's and VASP's gradients at atoms other than the lanthanide and Pt differed by up to a quarter, and small ones and their asymmetries by more.", "Any hyperfine field from the 4f moments of Ho is left out.", "The remaining notes are on the crystal's structure and ground state.", "Ho is calculated as trivalent, with its 4f electrons held in the core, so their moment and levels are left out. Its PAW file is pslibrary's, regenerated with an added f projector that was set by agreement with VASP.", "The ground state's values with spin–orbit coupling are our DFT code's without it, plus the changes that VASP finds in r²SCAN, since our DFT code can't add it with our PAW files that hold 4f electrons in the core."], "caution": "Some of these results are doubtful; see the notes after them.", "values": {"sites": {"Ho": {"Vzz_1e21_V_per_m2": null}, "Os": {"Vzz_1e21_V_per_m2": 16.6, "asymmetry": 0.72, "Vzz_axis": "at 51° to its shortest bond (to B)", "isotope": "189Os", "quadrupole_coupling_size_MHz": 346, "highest_NQR_line_MHz": 187}, "B": {"Vzz_1e21_V_per_m2": 0.35, "asymmetry": 0.95, "isotope": "11B", "quadrupole_coupling_size_MHz": 0.342, "highest_NQR_line_MHz": 0.195}}}, "structure": {"cell": {"a": 5.851, "b": 5.284, "c": 6.346}, "sites": [["Ho", "4c", 0.0093, 0.25, 0.1653], ["Os", "4c", 0.1771, 0.25, 0.6807], ["B", "8d", 0.1378, 0.582, 0.4605]], "relaxed_in": "r²SCAN", "starting_structure": "a calculated one from the Materials Project"}, "ground_state": {"method": "r²SCAN", "program": "our DFT code", "energy_above_hull_meV_per_atom": 0, "magnetic_order_without_4f_moments": "none"}, "notes_on_the_results": {"notes": ["In 10²¹ V/m², Vzz comes out as +7.04 (asymmetry 0.12) at Ho. That isn't given as a value, since the 4f electrons are frozen as a round shell, which leaves out their own gradient.", "By Löwdin's projections in our DFT code, Os's d orbitals hold 6.80 electrons, and dxy + dx²−y² − (dxz + dyz)/2 − dz² is −0.22, with z along the axis of Vzz. These counts move charge from anions to cations, so they compare only between sites with like neighbours, and to about 0.03 electron. A positive imbalance makes Vzz more positive, but uneven p orbitals, which aren't counted, often outweigh it.", "At B, a coarser mesh of k-points may change the gradient by up to a quarter, or by 0.04 × 10²¹ V/m² where it is small.", "Where the asymmetry is near 1, Vzz's sign and axis say little."]}, "run_times": {"this_property": ["Our DFT code, r²SCAN single point with electric field gradients (16 atoms, 1,008 k-points): 4.6 min on 4 vCPUs (Intel Xeon).", "Our DFT code, r²SCAN single point with electric field gradients on a coarser k-mesh as a check (16 atoms, 448 k-points): 56 s on 4 vCPUs (Intel Xeon).", "Our DFT code, r²SCAN single point (16 atoms, 448 k-points): 14 s on 16 vCPUs (AMD EPYC).", "Together these used 26 vCPU-minutes."]}}